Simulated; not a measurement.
{"formula": "La2AlN3", "space_group": "C2/c", "property": "infrared spectrum", "method": {"name": "r²SCAN, from the harmonic vibrations at Γ and the Born charges", "program": "dft", "known_error": "In our tests of r²SCAN on 200 measured infrared and Raman lines of 41 crystals, half of the frequencies were within 1.6% and nine in ten within 7%, soft ones worst, but no intensity was compared with a measurement."}, "notes": ["By symmetry, the optical modes are 17Ag + 19Bg, seen in Raman spectra alone; and 16Au + 17Bu, seen in infrared spectra alone.", "Only a few kinds of bond are examined in naming a mode's motion, so it may also stretch others.", "The lines are at their harmonic, transverse frequencies. Stability away from Γ wasn't calculated. Intensities are areas, averaged over directions and for a mole of the formula as it's written. A relative one has the largest as 100, and is null where symmetry forbids the line. Brackets give the direction of the field that is absorbed. Only the main shares of the kinetic energy are given.", "The remaining notes are on the crystal's structure and ground state.", "The gap in r²SCAN is typically 20 to 30% too narrow, by our tests."], "caution": "Some of these results are doubtful; see the notes after them.", "structure": {"cell": {"a": 5.668, "b": 10.857, "c": 11.972, "beta": 92.86}, "sites": [["La", "8f", 0.2434, 0.1053, 0.425], ["La", "8f", 0.2438, 0.206, 0.8502], ["Al", "8f", 0.2363, 0.4994, 0.3347], ["N", "4e", 0, 0.5855, 0.25], ["N", "4e", 0, 0.9995, 0.25], ["N", "8f", 0.178, 0.3285, 0.369], ["N", "8f", 0.2213, 0.0984, 0.0341]], "relaxed_in": "r²SCAN", "starting_structure": "a calculated one from the Alexandria database"}, "values": {"infrared_active_lines": 33, "strongest_line_cm-1": 191, "its_intensity_km_per_mol": 1116, "total_intensity_km_per_mol": 9347, "highest_polar_longitudinal_frequency_cm-1": 888, "lines": [{"frequency_cm-1": 68, "symmetry": "Bg", "relative_intensity": null, "raman_active": true, "kinetic_energy": "La 87%"}, {"frequency_cm-1": 75, "symmetry": "Bu (⊥ b)", "relative_intensity": 0, "raman_active": false, "kinetic_energy": "La 94%"}, {"frequency_cm-1": 81, "symmetry": "Au (∥ b)", "relative_intensity": 0, "raman_active": false, "kinetic_energy": "La 96%"}, {"frequency_cm-1": 90, "symmetry": "Ag", "relative_intensity": null, "raman_active": true, "kinetic_energy": "La 96%"}, {"frequency_cm-1": 92, "symmetry": "Ag", "relative_intensity": null, "raman_active": true, "kinetic_energy": "La 92%"}, {"frequency_cm-1": 103, "symmetry": "Au (∥ b)", "relative_intensity": 0, "raman_active": false, "kinetic_energy": "La 98%"}, {"frequency_cm-1": 106, "symmetry": "Bg", "relative_intensity": null, "raman_active": true, "kinetic_energy": "La 97%"}, {"frequency_cm-1": 107, "symmetry": "Bu (⊥ b)", "relative_intensity": 12, "raman_active": false, "kinetic_energy": "La 85%"}, {"frequency_cm-1": 109, "symmetry": "Bg", "relative_intensity": null, "raman_active": true, "kinetic_energy": "La 95%"}, {"frequency_cm-1": 113, "symmetry": "Ag", "relative_intensity": null, "raman_active": true, "kinetic_energy": "La 88%"}, {"frequency_cm-1": 116, "symmetry": "Bu (⊥ b)", "relative_intensity": 1, "raman_active": false, "kinetic_energy": "La 93%"}, {"frequency_cm-1": 130, "symmetry": "Bg", "relative_intensity": null, "raman_active": true, "kinetic_energy": "La 99%"}, {"frequency_cm-1": 133, "symmetry": "Au (∥ b)", "relative_intensity": 1, "raman_active": false, "kinetic_energy": "La 92%"}, {"frequency_cm-1": 135, "symmetry": "Ag", "relative_intensity": null, "raman_active": true, "kinetic_energy": "La 98%"}, {"frequency_cm-1": 145, "symmetry": "Au (∥ b)", "relative_intensity": 4, "raman_active": false, "kinetic_energy": "La 91%"}, {"frequency_cm-1": 146, "symmetry": "Bg", "relative_intensity": null, "raman_active": true, "kinetic_energy": "La 97%"}, {"frequency_cm-1": 151, "symmetry": "Bu (⊥ b)", "relative_intensity": 25, "raman_active": false, "kinetic_energy": "La 78%, N 18%"}, {"frequency_cm-1": 154, "symmetry": "Ag", "relative_intensity": null, "raman_active": true, "kinetic_energy": "La 85%"}, {"frequency_cm-1": 155, "symmetry": "Au (∥ b)", "relative_intensity": 1, "raman_active": false, "kinetic_energy": "La 92%"}, {"frequency_cm-1": 163, "symmetry": "Bu (⊥ b)", "relative_intensity": 83, "raman_active": false, "kinetic_energy": "N 44%, La 35%, Al 20%"}, {"frequency_cm-1": 167, "symmetry": "Bg", "relative_intensity": null, "raman_active": true, "kinetic_energy": "La 91%"}, {"frequency_cm-1": 169, "symmetry": "Ag", "relative_intensity": null, "raman_active": true, "kinetic_energy": "La 92%"}, {"frequency_cm-1": 189, "symmetry": "Bg", "relative_intensity": null, "raman_active": true, "kinetic_energy": "N 54%, Al 38%"}, {"frequency_cm-1": 191, "symmetry": "Au (∥ b)", "relative_intensity": 100, "raman_active": false, "kinetic_energy": "N 59%, La 23%, Al 18%"}, {"frequency_cm-1": 199, "symmetry": "Bu (⊥ b)", "relative_intensity": 75, "raman_active": false, "kinetic_energy": "N 62%, La 30%"}, {"frequency_cm-1": 205, "symmetry": "Ag", "relative_intensity": null, "raman_active": true, "kinetic_energy": "N 61%, La 26%"}, {"frequency_cm-1": 224, "symmetry": "Bg", "relative_intensity": null, "raman_active": true, "kinetic_energy": "N 85%"}, {"frequency_cm-1": 231, "symmetry": "Ag", "relative_intensity": null, "raman_active": true, "kinetic_energy": "N 83%"}, {"frequency_cm-1": 236, "symmetry": "Au (∥ b)", "relative_intensity": 0, "raman_active": false, "kinetic_energy": "N 84%"}, {"frequency_cm-1": 243, "symmetry": "Bu (⊥ b)", "relative_intensity": 59, "raman_active": false, "kinetic_energy": "N 76%"}, {"frequency_cm-1": 268, "symmetry": "Bu (⊥ b)", "relative_intensity": 4, "raman_active": false, "kinetic_energy": "N 74%, Al 17%"}, {"frequency_cm-1": 273, "symmetry": "Bg", "relative_intensity": null, "raman_active": true, "kinetic_energy": "N 77%, Al 21%"}, {"frequency_cm-1": 278, "symmetry": "Au (∥ b)", "relative_intensity": 0, "raman_active": false, "kinetic_energy": "N 93%"}, {"frequency_cm-1": 282, "symmetry": "Ag", "relative_intensity": null, "raman_active": true, "kinetic_energy": "N 83%, Al 16%"}, {"frequency_cm-1": 295, "symmetry": "Bg", "relative_intensity": null, "raman_active": true, "kinetic_energy": "N 68%, Al 28%"}, {"frequency_cm-1": 296, "symmetry": "Au (∥ b)", "relative_intensity": 34, "raman_active": false, "kinetic_energy": "N 91%"}, {"frequency_cm-1": 304, "symmetry": "Bu (⊥ b)", "relative_intensity": 6, "raman_active": false, "kinetic_energy": "N 90%"}, {"frequency_cm-1": 322, "symmetry": "Bg", "relative_intensity": null, "raman_active": true, "kinetic_energy": "N 62%, Al 35%"}, {"frequency_cm-1": 329, "symmetry": "Ag", "relative_intensity": null, "raman_active": true, "kinetic_energy": "N 88%"}, {"frequency_cm-1": 354, "symmetry": "Bg", "relative_intensity": null, "raman_active": true, "kinetic_energy": "N 83%, Al 16%"}, {"frequency_cm-1": 368, "symmetry": "Ag", "relative_intensity": null, "raman_active": true, "kinetic_energy": "N 80%, Al 19%"}, {"frequency_cm-1": 376, "symmetry": "Au (∥ b)", "relative_intensity": 1, "raman_active": false, "kinetic_energy": "N 89%"}, {"frequency_cm-1": 388, "symmetry": "Bu (⊥ b)", "relative_intensity": 45, "raman_active": false, "kinetic_energy": "N 65%, Al 35%"}, {"frequency_cm-1": 392, "symmetry": "Ag", "relative_intensity": null, "raman_active": true, "kinetic_energy": "N 80%, Al 19%"}, {"frequency_cm-1": 400, "symmetry": "Bu (⊥ b)", "relative_intensity": 35, "raman_active": false, "kinetic_energy": "N 74%, Al 26%"}, {"frequency_cm-1": 400, "symmetry": "Bg", "relative_intensity": null, "raman_active": true, "kinetic_energy": "N 68%, Al 31%"}, {"frequency_cm-1": 420, "symmetry": "Au (∥ b)", "relative_intensity": 15, "raman_active": false, "kinetic_energy": "Al 62%, N 35%"}, {"frequency_cm-1": 432, "symmetry": "Bu (⊥ b)", "relative_intensity": 50, "raman_active": false, "kinetic_energy": "N 50%, Al 49%"}, {"frequency_cm-1": 444, "symmetry": "Bg", "relative_intensity": null, "raman_active": true, "kinetic_energy": "N 74%, Al 26%"}, {"frequency_cm-1": 446, "symmetry": "Au (∥ b)", "relative_intensity": 1, "raman_active": false, "kinetic_energy": "N 86%"}, {"frequency_cm-1": 474, "symmetry": "Bu (⊥ b)", "relative_intensity": 8, "raman_active": false, "kinetic_energy": "N 68%, Al 32%"}, {"frequency_cm-1": 476, "symmetry": "Ag", "relative_intensity": null, "raman_active": true, "kinetic_energy": "N 62%, Al 36%"}, {"frequency_cm-1": 500, "symmetry": "Au (∥ b)", "relative_intensity": 21, "raman_active": false, "kinetic_energy": "Al 66%, N 34%"}, {"frequency_cm-1": 504, "symmetry": "Ag", "relative_intensity": null, "raman_active": true, "kinetic_energy": "Al 51%, N 47%"}, {"frequency_cm-1": 521, "symmetry": "Bg", "relative_intensity": null, "raman_active": true, "kinetic_energy": "N 84%, Al 15%"}, {"frequency_cm-1": 536, "symmetry": "Au (∥ b)", "relative_intensity": 71, "raman_active": false, "kinetic_energy": "Al 71%, N 29%", "motion": "stretches Al–N"}, {"frequency_cm-1": 537, "symmetry": "Ag", "relative_intensity": null, "raman_active": true, "kinetic_energy": "Al 62%, N 37%", "motion": "stretches Al–N"}, {"frequency_cm-1": 561, "symmetry": "Ag", "relative_intensity": null, "raman_active": true, "kinetic_energy": "N 70%, Al 30%", "motion": "stretches Al–N"}, {"frequency_cm-1": 563, "symmetry": "Bu (⊥ b)", "relative_intensity": 12, "raman_active": false, "kinetic_energy": "N 84%, Al 16%", "motion": "stretches Al–N"}, {"frequency_cm-1": 567, "symmetry": "Bg", "relative_intensity": null, "raman_active": true, "kinetic_energy": "N 78%, Al 21%", "motion": "stretches Al–N"}, {"frequency_cm-1": 569, "symmetry": "Au (∥ b)", "relative_intensity": 38, "raman_active": false, "kinetic_energy": "N 87%", "motion": "stretches Al–N"}, {"frequency_cm-1": 593, "symmetry": "Bu (⊥ b)", "relative_intensity": 69, "raman_active": false, "kinetic_energy": "N 77%, Al 23%", "motion": "stretches Al–N"}, {"frequency_cm-1": 621, "symmetry": "Bg", "relative_intensity": null, "raman_active": true, "kinetic_energy": "N 78%, Al 22%", "motion": "stretches Al–N"}, {"frequency_cm-1": 621, "symmetry": "Ag", "relative_intensity": null, "raman_active": true, "kinetic_energy": "N 74%, Al 25%", "motion": "stretches Al–N"}, {"frequency_cm-1": 678, "symmetry": "Au (∥ b)", "relative_intensity": 4, "raman_active": false, "kinetic_energy": "N 76%, Al 22%", "motion": "stretches Al–N"}, {"frequency_cm-1": 719, "symmetry": "Bu (⊥ b)", "relative_intensity": 30, "raman_active": false, "kinetic_energy": "N 84%, Al 16%", "motion": "stretches Al–N"}, {"frequency_cm-1": 722, "symmetry": "Bg", "relative_intensity": null, "raman_active": true, "kinetic_energy": "N 81%, Al 19%", "motion": "stretches Al–N"}, {"frequency_cm-1": 865, "symmetry": "Bu (⊥ b)", "relative_intensity": 31, "raman_active": false, "kinetic_energy": "N 87%", "motion": "stretches Al–N"}, {"frequency_cm-1": 874, "symmetry": "Bg", "relative_intensity": null, "raman_active": true, "kinetic_energy": "N 86%", "motion": "stretches Al–N"}]}, "ground_state": {"method": "r²SCAN", "program": "dft", "energy_above_hull_meV_per_atom": 0, "magnetic_order": "none"}, "notes_on_the_results": {"notes": ["The second strongest line, at 163 cm⁻¹, is 83% as strong as the strongest, so a small error could make them change places.", "The Born charges, as means over directions and each element's atoms, are 4.11 for La, 2.44 for Al and −3.55 for N."]}, "run_times": {"this_property": ["r²SCAN DFPT Γ-point phonons, permittivity and Born charges with their ground state (24 atoms, 48 k-points, further k-points of its own for the field's response): 2.2 min on 16 vCPUs (Intel Xeon)."]}}